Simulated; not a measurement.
{"formula": "Sr2Pd", "space_group": "Pnma", "property": "plasma frequency and Fermi velocity", "method": {"name": "r²SCAN", "program": "The DFT code and BoltzTraP2 26.3.1", "known_error": "In our tests on 28 metals, its plasma frequencies missed the measured ones by 13% in the median and were mostly too high, most of all in the magnets Fe and FeSn, at 1.7 and 2.6 times the measured."}, "notes": ["BoltzTraP2 interpolated the bands from 660 irreducible k-points. The sums over the Fermi surface are at 300 K, without spin–orbit coupling. The plasma frequency is Drude's, unscreened. All electrons are taken to have one mean free path λ, which isn't calculated. Correlations that make electrons heavier are left out."], "structure": {"cell": {"a": 8.353, "b": 4.784, "c": 9.822}, "sites": [["Sr", "4c", 0.0189, 0.25, 0.1673], ["Sr", "4c", 0.1487, 0.25, 0.5689], ["Pd", "4c", 0.2606, 0.25, 0.8811]], "relaxed_in": "r²SCAN", "starting_structure": "a calculated one from the Materials Project"}, "values": {"plasma_frequency_eV": 2.16, "rms_fermi_velocity_1e5_m_per_s": 3.95, "resistivity_times_mean_free_path_1e-16_ohm_m2": 43.5, "lowest_plasma_frequency_eV": 2.01, "highest_plasma_frequency_eV": 2.34, "resistivity_times_mean_free_path_along_best_axis_1e-16_ohm_m2": 37.8, "resistivity_times_mean_free_path_along_worst_axis_1e-16_ohm_m2": 51.1}, "ground_state": {"method": "r²SCAN", "program": "dft", "energy_above_hull_meV_per_atom": 51, "magnetic_order": "none"}, "notes_on_the_results": {"notes": ["The plasma frequency is 2.34 eV along c, 2.13 along a and 2.01 along b, with a root mean square of 2.16.", "The resistivity times λ is 37.8 × 10⁻¹⁶ Ω m² along c, 43.7 along a and 51.1 along b, with a harmonic mean of 43.5.", "The remaining notes are on the crystal's structure and ground state.", "Another structure of this formula, one from Alexandria in space group C2/m, lies 39 meV per atom below the crystal."]}, "run_times": {"this_property": ["r²SCAN single point with band energies, 7 runs (12 atoms, 108 k-points): from 12 s (bands at 45 k-points) to 73 s (bands at 660 k-points) on 16 vCPUs (AMD EPYC), summing to 4.1 min.", "BoltzTraP2, band interpolation and Boltzmann transport, 4 runs (12 atoms): from 2 s (6 bands, 45 irreducible k-points) to 5 s (7 bands, 660 irreducible k-points) on 4 vCPUs (AMD EPYC), summing to 12 s.", "Together these used 66 vCPU-minutes."]}}